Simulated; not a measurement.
{"formula": "Cu2CdSiTeS3", "space_group": "Cm", "property": "Bader charges", "method": {"name": "r²SCAN, with Bader's analysis of the density", "program": "our DFT code", "known_error": "In our tests on over 100 crystals, our DFT code's and VASP's mean charges of an element differed by 0.01 e in the median, and by about 0.3 e at most, in perchlorates, where our DFT code's match a calculation with all the electrons."}, "notes": ["A Bader charge is not an oxidation state: in a salt it's usually smaller, and in an alloy it also counts how the atoms share the space.", "Our own script averages the atoms' charges, and gives any maximum of the density on a bond between two like atoms of a non-metal or metalloid to those atoms.", "The values leave out spin–orbit coupling.", "The remaining notes are on the crystal's structure and ground state.", "r²SCAN puts Cu's and Ag's filled d levels too high, so such a compound's gap is typically 0.6 to 1.1 eV too narrow, and can close."], "structure": {"cell": {"a": 7.997, "b": 7.938, "c": 6.551, "beta": 125.76}, "sites": [["Cu", "4b", 0, 0.2243, 0], ["Cd", "2a", 0.4897, 0, 0.4568], ["Si", "2a", 0.9613, 0, 0.4619], ["Te", "2a", 0.3454, 0, 0.7517], ["S", "2a", 0.8821, 0, 0.7249], ["S", "4b", 0.3495, 0.2834, 0.2149]], "relaxed_in": "r²SCAN", "starting_structure": "a calculated one from the Open Quantum Materials Database"}, "values": {"mean_charges_e": {"Cu": 0.46, "Cd": 0.86, "Si": 2.19, "Te": -0.52, "S": -1.15}, "mean_basin_volumes_Å3": {"Cu": 14.6, "Cd": 20.3, "Si": 8.5, "Te": 34.2, "S": 25.5}}, "ground_state": {"method": "r²SCAN", "program": "our DFT code", "energy_above_hull_meV_per_atom": 58, "magnetic_order": "none"}, "run_times": {"this_property": ["Our DFT code, r²SCAN single point with Bader charges (8 atoms, 245 k-points): 25 s on 4 vCPUs (AMD EPYC)."]}}